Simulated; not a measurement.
{"formula": "Fe14NiIr", "space_group": "Cmmm", "property": "electric field gradients and quadrupole couplings", "method": {"name": "r²SCAN", "program": "our DFT code", "known_error": "These runs use our DFT code's usual PAW data, as the ground state did."}, "notes": ["The gradients are for atoms at rest. Vzz is the tensor's principal value of largest size. A coupling is the size of eQVzz/h, for the isotope's tabulated quadrupole moment Q (Stone, IAEA, INDC(NDS)-0833, 2021). A site's number counts its element's sites in the structure's order.", "Spin–orbit coupling is left out, which can move the gradients at and beside Ir. In our tests it moved some heavy elements' by next to nothing, and Bi's in Bi₂Se₃ by over half.", "The gradients are those of the magnetic state, whose order, uneven filling of the orbitals or slight distortion can give a site a gradient or an asymmetry that the structure's symmetry forbids. Where it makes a site's atoms differ, the largest is given. An NQR line leaves out the hyperfine field of that order, which would split it.", "The remaining notes are on the crystal's structure and ground state.", "r²SCAN puts the magnetic metals Cr, Fe and Co too low in energy beside many of their compounds, so one that has been made can seem unstable, most of all where that element is among its competing phases.", "The magnetic orders were compared without spin–orbit coupling, which is strong on Ir, and can change which is lowest.", "r²SCAN can give a metal moments that are too large, or that the real one lacks, and can choose the wrong order."], "caution": "Some of these results are doubtful; see the notes after them.", "values": {"sites": {"Fe1": {"Vzz_1e21_V_per_m2": 1.05, "asymmetry": 0.27}, "Fe2": {"Vzz_1e21_V_per_m2": -1.05, "asymmetry": 0.68}, "Fe3": {"Vzz_1e21_V_per_m2": 0.67, "asymmetry": 0.32}, "Fe4": {"Vzz_1e21_V_per_m2": 4.42, "asymmetry": 0.03}, "Fe5": {"Vzz_1e21_V_per_m2": 1.49, "asymmetry": 0.61}, "Fe6": {"Vzz_1e21_V_per_m2": 1.96, "asymmetry": 0.15}, "Ni": {"Vzz_1e21_V_per_m2": 1.87, "asymmetry": 0.34, "isotope": "61Ni", "quadrupole_coupling_size_MHz": 7.33, "highest_NQR_line_MHz": 3.74}, "Ir": {"Vzz_1e21_V_per_m2": 13.6, "asymmetry": 0.22, "Vzz_axis": "along a", "isotope": "191Ir", "quadrupole_coupling_size_MHz": 269, "highest_NQR_line_MHz": 135}}}, "structure": {"cell": {"a": 5.745, "b": 8.192, "c": 8.121}, "sites": [["Fe", "2a", 0, 0, 0], ["Fe", "2b", 0.5, 0, 0], ["Fe", "4e", 0.25, 0.25, 0], ["Fe", "4f", 0.25, 0.25, 0.5], ["Fe", "8n", 0, 0.2498, 0.2489], ["Fe", "8o", 0.2529, 0, 0.2451], ["Ni", "2c", 0.5, 0, 0.5], ["Ir", "2d", 0, 0, 0.5]], "relaxed_in": "r²SCAN", "starting_structure": "a calculated one from the Alexandria database"}, "ground_state": {"method": "r²SCAN", "program": "our DFT code", "energy_above_hull_meV_per_atom": 8, "magnetic_order": "ferromagnetic"}, "notes_on_the_results": {"notes": ["By Löwdin's projections in our DFT code, Ir's d orbitals hold 8.16 electrons, and dxy + dx²−y² − (dxz + dyz)/2 − dz² is +0.02, with z along the axis of Vzz. These counts move charge from anions to cations, so they compare only between sites with like neighbours, and to about 0.03 electron. A positive imbalance makes Vzz more positive, but uneven p orbitals, which aren't counted, often outweigh it.", "The gradient at Ir is less sure than the known error says.", "The gradient at Ni is less sure than the known error says. In our repeats of gradients over 0.3 × 10²¹ V/m² that passed our other checks, our DFT code's and VASP's sizes differed by over a quarter at 17 of 48 sites of Ni, against 4% of the sites of most other elements.", "At Fe1, Fe2, Fe3, Fe4, Fe5, Fe6 and Ni, a coarser mesh of k-points may change the gradient by up to a quarter, or by 0.04 × 10²¹ V/m² where it is small."]}, "run_times": {"this_property": ["Our DFT code, r²SCAN single point with electric field gradients (16 atoms, 968 k-points, spin-polarised): 79 s on 16 vCPUs (Intel Xeon).", "Our DFT code, r²SCAN single point with electric field gradients on a coarser k-mesh as a check (16 atoms, 500 k-points, spin-polarised): 31 s on 16 vCPUs (Intel Xeon).", "Our DFT code, r²SCAN single point (16 atoms, 1,024 k-points, spin-polarised): 3.6 min on 16 vCPUs (Intel Xeon).", "Together these used 86 vCPU-minutes."]}}